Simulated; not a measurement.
{"formula": "InGeWO6", "space_group": "P4_2nm", "property": "electric field gradients and quadrupole couplings", "method": {"name": "r²SCAN+U (U = 3 eV on W)", "program": "dft", "known_error": "In our tests on 74 crystals, none a known magnet or with a U, 83 quadrupole couplings lay typically 10% from the measured ones, but small ones can be far off, and in four salts with nearly degenerate d orbitals Fe's Mössbauer splittings were mostly 1.6 to 3 times too large."}, "notes": ["The gradients are for atoms at rest. Vzz is the tensor's principal value of largest size. A coupling is the size of eQVzz/h, for the isotope's tabulated quadrupole moment Q (Stone, IAEA, INDC(NDS)-0833, 2021). A site's number counts its element's sites in the structure's order.", "Spin–orbit coupling is left out, which can move the gradients at and beside In and W. In our tests it moved some heavy elements' by next to nothing, and Bi's in Bi₂Se₃ by over half.", "We haven't compared a gradient at W with measurement, so the known error doesn't cover it.", "The gradients are those of the magnetic state, whose order, uneven filling of the orbitals or slight distortion can give a site a gradient or an asymmetry that the structure's symmetry forbids. Where it makes a site's atoms differ, the largest is given. An NQR line leaves out the hyperfine field of that order, which would split it.", "The remaining notes are on the crystal's structure and ground state.", "The gap in r²SCAN+U may be too narrow, but a U on Mo or W can also open a gap in a crystal that is really a metal.", "The magnetic orders were compared without spin–orbit coupling, which is strong on W, and can change which is lowest.", "r²SCAN+U can choose the wrong magnetic order, or give one to a crystal that really has none.", "A U can give moments to a compound with one d electron that really has none, as it does the metal SrVO₃, and VO₂, whose ions really pair."], "caution": "Some of these results are doubtful; see the notes after them.", "values": {"sites": {"In": {"Vzz_1e21_V_per_m2": 7.35, "asymmetry": 0.99, "isotope": "115In", "quadrupole_coupling_size_MHz": 137, "highest_NQR_line_MHz": 21.0}, "Ge": {"Vzz_1e21_V_per_m2": -4.58, "asymmetry": 0.84, "isotope": "73Ge", "quadrupole_coupling_size_MHz": 21.7, "highest_NQR_line_MHz": 3.4}, "W": {"Vzz_1e21_V_per_m2": -16.9, "asymmetry": 0.66}, "O1": {"Vzz_1e21_V_per_m2": -5.72, "asymmetry": 0.8, "isotope": "17O", "quadrupole_coupling_size_MHz": 3.54, "highest_NQR_line_MHz": 0.967}, "O2": {"Vzz_1e21_V_per_m2": -6.8, "asymmetry": 0.69, "isotope": "17O", "quadrupole_coupling_size_MHz": 4.21, "highest_NQR_line_MHz": 1.17}, "O3": {"Vzz_1e21_V_per_m2": 8.55, "asymmetry": 0.98, "isotope": "17O", "quadrupole_coupling_size_MHz": 5.29, "highest_NQR_line_MHz": 1.4}}}, "structure": {"cell": {"a": 4.609, "c": 9.372}, "sites": [["In", "2a", 0, 0, 0], ["Ge", "2a", 0, 0, 0.3343], ["W", "2a", 0, 0, 0.6657], ["O", "4c", 0.1799, 0.1799, 0.4962], ["O", "4c", 0.2047, 0.2047, 0.1841], ["O", "4c", 0.2117, 0.2117, 0.825]], "relaxed_in": "r²SCAN+U (U = 3 eV on W)", "starting_structure": "a calculated one from the Alexandria database"}, "ground_state": {"method": "r²SCAN+U", "program": "dft", "energy_above_hull_meV_per_atom": 35, "magnetic_order": "antiferromagnetic"}, "notes_on_the_results": {"notes": ["By Löwdin's projections, In's p orbital along the axis of Vzz holds 0.37 electrons, and the two across it 0.40 each on average. These counts move charge from anions to cations, so they compare only between sites with like neighbours, and to about 0.03 electron. In our tests an imbalance of under 0.2 electron followed the gradient poorly.", "Where the asymmetry is near 1, Vzz's sign and axis say little.", "The remaining notes are on the crystal's structure and ground state.", "The electrons with a U may settle in several states, and this is the lowest that a search found in this cell."]}, "run_times": {"this_property": ["r²SCAN+U single point with electric field gradients (18 atoms, 192 k-points, spin-polarised): 52 s on 16 vCPUs (AMD EPYC).", "r²SCAN+U single point (18 atoms, 192 k-points, spin-polarised): 39 s on 16 vCPUs (AMD EPYC).", "Together these used 24 vCPU-minutes."]}}